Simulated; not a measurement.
{"formula": "C16H6AuCuF10N2", "space_group": "P1", "property": "orbital make-up of the electronic states", "method": {"name": "r²SCAN+rVV10, with Löwdin's projections of the states", "program": "our DFT code", "known_error": "In our tests on 61 crystals, our DFT code and VASP agreed within 0.05 eV on a centre and 1 point on a share nine times in ten, but another choice of orbitals often changes a share by 10 to 60% of itself, and typically moves a centre by 0.1 eV, or by 0.3 for an early metal's d and 0.7 for a metal's p."}, "notes": ["Our DFT code projects the states on free atoms' orbitals, made orthogonal by Löwdin's method, and our own script averages over energy, so counts and shares are approximate.", "A shell's centre is the mean energy of the middle 80% of its filled states, over all its element's atoms, and its marks are the means around their 10% and 90% points. Its count includes its share of the bonds, so a formally empty shell has one too.", "Energies are from the valence-band top, and states are counted down to −12 eV. A shell may have gaps between its marks, so its centre is a mean and needn't be a level. Weight in a distant band can pull a mark far out, and the centre too.", "The shares of the highest filled and the lowest empty state are means over any states that are degenerate with them. Those within 0.3 eV can differ, since a flatter band nearby can outweigh that state.", "The rest of the states lies in shells that aren't named, such as most elements' outer s, or in no orbital, as between the atoms. Most metals' empty p shells aren't projected on, so their neighbours' counts and shares take in part of that weight.", "These states are calculated without spin–orbit coupling, which would split Au 5d.", "The remaining notes are on the crystal's structure and ground state.", "r²SCAN+rVV10 puts Cu's and Ag's filled d levels too high, so such a compound's gap is typically 0.6 to 1.1 eV too narrow, and can close."], "caution": "Some of these results are doubtful; see the notes after them.", "structure": {"cell": {"a": 6.357, "b": 7.461, "c": 8.744, "alpha": 83.52, "beta": 88.26, "gamma": 78.82}, "sites": [["Cu", "1a", 0.0013, -0.0016, 0.0004], ["Au", "1a", 0.4398, 0.9968, 0.9951], ["C", "1a", 0.0936, 0.6344, 0.8821], ["C", "1a", 0.1389, 0.4686, 0.8087], ["C", "1a", 0.1689, 0.1076, 0.5111], ["C", "1a", 0.2042, 0.9322, 0.4661], ["C", "1a", 0.2077, 0.2523, 0.4067], ["C", "1a", 0.2828, 0.2174, 0.2608], ["C", "1a", 0.2759, 0.9053, 0.3176], ["C", "1a", 0.32, 0.0444, 0.2096], ["C", "1a", 0.5655, 0.949, 0.7821], ["C", "1a", 0.6041, 0.7772, 0.729], ["C", "1a", 0.6134, 0.0891, 0.6769], ["C", "1a", 0.6871, 0.0646, 0.5283], ["C", "1a", 0.6817, 0.7445, 0.5829], ["C", "1a", 0.7397, 0.525, 0.1753], ["C", "1a", 0.7221, 0.8905, 0.4808], ["C", "1a", 0.8069, 0.3574, 0.1062], ["N", "1a", 0.0547, 0.7695, 0.9383], ["N", "1a", 0.8692, 0.2217, 0.0541], ["H", "1a", -0.0103, 0.4359, 0.7712], ["H", "1a", 0.2427, 0.4875, 0.7091], ["H", "1a", 0.2212, 0.3544, 0.8881], ["H", "1a", 0.6292, 0.5034, 0.2702], ["H", "1a", 0.6586, 0.6343, 0.0912], ["H", "1a", 0.88, 0.5666, 0.2192], ["F", "1a", 0.0958, 0.1386, 0.6524], ["F", "1a", 0.173, 0.4224, 0.4495], ["F", "1a", 0.17, 0.7905, 0.566], ["F", "1a", 0.303, 0.7315, 0.2808], ["F", "1a", 0.3157, 0.365, 0.1643], ["F", "1a", 0.5855, 0.2622, 0.7157], ["F", "1a", 0.5663, 0.6284, 0.822], ["F", "1a", 0.7153, 0.5755, 0.5376], ["F", "1a", 0.7219, 0.2078, 0.4302], ["F", "1a", 0.7954, 0.8621, 0.339]], "relaxed_in": "r²SCAN+rVV10", "starting_structure": "a measured one from the Crystallography Open Database"}, "values": {"filled_shells": {"Cu 3d": {"electrons_per_atom": 9.7, "centre_eV": -1.23, "lower_mark_eV": -3.2, "upper_mark_eV": -0.6}, "Au 5d": {"electrons_per_atom": 9.5, "centre_eV": -2.44, "lower_mark_eV": -4.8, "upper_mark_eV": -1.3}, "C 2p": {"electrons_per_atom": 2.5, "centre_eV": -6.06, "lower_mark_eV": -10.4, "upper_mark_eV": -1.2}, "N 2p": {"electrons_per_atom": 3.7, "centre_eV": -5.51, "lower_mark_eV": -8.5, "upper_mark_eV": -3.9}, "H 1s": {"electrons_per_atom": 0.6, "centre_eV": -6.36, "lower_mark_eV": -8.5, "upper_mark_eV": -4.2}, "F 2p": {"electrons_per_atom": 5.3, "centre_eV": -6.77, "lower_mark_eV": -10.0, "upper_mark_eV": -4.0}}, "shares_within_0.3_eV_of_the_valence_band_top_percent": {"Cu 3d": 52, "Au 5d": 13, "C 2p": 10, "N 2p": 4, "F 2p": 1, "the rest": 20}, "shares_within_0.3_eV_of_the_conduction_band_bottom_percent": {"C 2p": 49, "N 2p": 11, "H 1s": 5, "F 2p": 3, "Au 5d": 1, "Cu 3d": 1, "the rest": 30}, "shares_of_the_highest_filled_state_percent": {"Cu 3d": 52, "Au 5d": 15, "C 2p": 8, "N 2p": 4, "F 2p": 1, "the rest": 20}, "shares_of_the_lowest_empty_state_percent": {"C 2p": 48, "N 2p": 12, "H 1s": 5, "F 2p": 3, "the rest": 31}}, "ground_state": {"method": "r²SCAN+rVV10", "program": "our DFT code", "energy_above_hull_meV_per_atom": 397, "magnetic_order": "none"}, "notes_on_the_results": {"notes": ["What a shell has below the lowest energy that is counted, as in the 2s bands of N, O and F, is left out, so its count can be short. That limit may run through a band here, so the marks and centres of C 2p and F 2p may depend on it.", "The remaining notes are on the crystal's structure and ground state.", "Its volume ends 8% smaller than in the measured structure from which it began. The calculation leaves out thermal and zero-point expansion."]}, "run_times": {"this_property": ["Our DFT code, r²SCAN+rVV10 single point with density of states (36 atoms, 48 k-points, 504-point k-mesh for the density of states): 2.8 min on 16 vCPUs (AMD EPYC)."]}}